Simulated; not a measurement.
{"formula": "Cu2NiInS4", "space_group": "I-42m", "property": "orbital make-up of the electronic states", "method": {"name": "r²SCAN, with Löwdin's projections of the states", "program": "our DFT code", "known_error": "In our tests on 61 crystals, our DFT code and VASP agreed within 0.05 eV on a centre and 1 point on a share nine times in ten, but another choice of orbitals often changes a share by 10 to 60% of itself, and typically moves a centre by 0.1 eV, or by 0.3 for an early metal's d and 0.7 for a metal's p."}, "notes": ["Our DFT code projects the states on free atoms' orbitals, made orthogonal by Löwdin's method, and our own script averages over energy, so counts and shares are approximate.", "A shell's centre is the mean energy of the middle 80% of its filled states, over all its element's atoms, and its marks are the means around their 10% and 90% points. Its count includes its share of the bonds, so a formally empty shell has one too.", "Energies are from the Fermi level, and states are counted down to −12 eV, or −17 for In 5s, In 5p and S 3p. A shell may have gaps between its marks, so its centre is a mean and needn't be a level. Weight in a distant band can pull a mark far out, and the centre too.", "Densities of states are of both spins, and are converged to about 5%, except beside narrow peaks and in dips. Those at the Fermi level are averaged over about 0.1 eV, so beside a steep edge they take in its tail.", "The rest of the states lies in shells that aren't named, such as most elements' outer s, or in no orbital, as between the atoms. Most metals' empty p shells aren't projected on, so their neighbours' counts and shares take in part of that weight.", "These states are calculated without spin–orbit coupling, which would split In 5p.", "The remaining notes are on the crystal's structure and ground state.", "Without a U, r²SCAN can turn an insulating sulfide or selenide with moments into a metal, as r²SCAN did GaV₄S₈ in our tests, though most such metals had no gap in HSE06 either.", "r²SCAN can give a metal moments that are too large, or that the real one lacks, and can choose the wrong order."], "caution": "The crystal's structure or ground state is in some doubt; see the notes after the results.", "values": {"filled_shells": {"Cu 3d": {"electrons_per_atom": 9.6, "centre_eV": -2.25, "lower_mark_eV": -4.2, "upper_mark_eV": -0.9}, "Ni 3d": {"electrons_per_atom": 8.5, "centre_eV": -2.72, "lower_mark_eV": -4.8, "upper_mark_eV": -0.9}, "In 5s": {"electrons_per_atom": 1.0, "centre_eV": -6.89, "lower_mark_eV": -13.9, "upper_mark_eV": -2.5}, "In 5p": {"electrons_per_atom": 1.5, "centre_eV": null, "lower_mark_eV": null, "upper_mark_eV": -1.6}, "S 3p": {"electrons_per_atom": 4.8, "centre_eV": -3.85, "lower_mark_eV": -5.8, "upper_mark_eV": -0.8}}, "states_at_the_fermi_level_per_eV_per_atom": 0.24, "mean_states_per_eV_per_atom_in_ranges_from_the_fermi_level": {"−1.5 to 0 eV": 0.86, "−0.3 to 0 eV": 0.37, "0 to 0.3 eV": 0.31, "0 to 1.5 eV": 0.25}, "shares_at_the_fermi_level_percent": {"S 3p": 41, "Ni 3d": 29, "Cu 3d": 23, "In 5p": 1, "In 5s": 1, "the rest": 4}, "states_at_the_fermi_level_per_eV_per_atom_of_its_element": {"Cu 3d": 0.22, "Ni 3d": 0.56, "In 5s": 0.012, "In 5p": 0.028, "S 3p": 0.2}}, "structure": {"cell": {"a": 5.369, "c": 10.554}, "sites": [["Cu", "4d", 0, 0.5, 0.25], ["Ni", "2a", 0, 0, 0], ["In", "2b", 0, 0, 0.5], ["S", "8i", 0.2281, 0.2281, 0.1321]], "relaxed_in": "r²SCAN", "starting_structure": "a calculated one from the Alexandria database"}, "ground_state": {"method": "r²SCAN", "program": "our DFT code", "energy_above_hull_meV_per_atom": 23, "magnetic_order": "antiferromagnetic"}, "notes_on_the_results": {"notes": ["Part of In 5p lies far down, among the s bands, which pull its lower mark down to −13.7 eV, and can pull its centre too, which comes out at −6.55 eV, so neither is given as a value.", "Within 1.5 eV of the Fermi level the density of states, per eV and atom and averaged over about 0.1 eV, is highest (1.23) at −1.20 eV. It stays above half of that from −2.78 to −0.28 eV, which reaches beyond those 1.5 eV. Within 1.5 eV of the Fermi level it is lowest (0.000) at +1.35 eV.", "The remaining notes are on the crystal's structure and ground state.", "The Ni ions lie on a symmetry axis and, by a rough count from the net moment, may have their d level partly filled. Uniform strains that split it led to no clearly lower state, but no run started from a Jahn–Teller distortion that alternates from ion to ion. So r²SCAN could have missed a gap that needs such a distortion, or an order of the orbitals or charges."]}, "run_times": {"this_property": ["Our DFT code, r²SCAN single point with density of states (16 atoms, 196 k-points, 1,008-point k-mesh for the density of states, spin-polarised): 59 s on 16 vCPUs (AMD EPYC)."]}}